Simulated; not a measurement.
{"formula": "C18H11F", "space_group": "P2_1", "property": "Bader charges", "method": {"name": "r²SCAN+rVV10, with Bader's analysis of the density", "program": "our DFT code", "known_error": "In our tests on over 100 crystals, our DFT code's and VASP's mean charges of an element differed by 0.01 e in the median, and by about 0.3 e at most, in perchlorates, where our DFT code's match a calculation with all the electrons."}, "notes": ["Sites are numbered by element in the order of the structure's list, and are given only where an element's atoms differ by 0.05 e or more.", "A Bader charge is not an oxidation state: in a salt it's usually smaller, and in an alloy it also counts how the atoms share the space.", "Our own script averages the atoms' charges, and gives any maximum of the density on a bond between two like atoms of a non-metal or metalloid to those atoms."], "caution": "The crystal's structure or ground state is in some doubt; see the notes after the results.", "values": {"mean_charges_e": {"C": 0.0, "H": 0.07, "F": -0.69}, "charges_of_unlike_sites_e": {"C1": -0.2, "C2": -0.2, "C3": -0.05, "C4": 0.07, "C5": 0.09, "C6": -0.02, "C7": -0.03, "C8": -0.04, "C9": -0.04, "C10": -0.02, "C11": 0.0, "C12": -0.02, "C13": -0.02, "C14": 0.48, "C15": 0.0, "C16": -0.04, "C17": -0.04, "C18": -0.02}, "mean_basin_volumes_Å3": {"C": 11.3, "H": 6.6, "F": 16.9}}, "structure": {"cell": {"a": 7.322, "b": 5.838, "c": 14.363, "beta": 98.25}, "sites": [["C", "2a", 0.0092, 0, 0.2357], ["C", "2a", 0.0748, 0.4458, 0.8403], ["C", "2a", 0.0967, 0.8952, 0.4032], ["C", "2a", 0.0977, 0.0478, 0.3267], ["C", "2a", 0.1711, 0.3772, 0.928], ["C", "2a", 0.1767, 0.5193, 0.0074], ["C", "2a", 0.189, 0.9989, 0.4839], ["C", "2a", 0.1933, 0.2497, 0.359], ["C", "2a", 0.2121, 0.902, 0.5734], ["C", "2a", 0.2521, 0.2267, 0.4556], ["C", "2a", 0.2652, 0.4493, 0.0946], ["C", "2a", 0.2585, 0.1621, 0.9382], ["C", "2a", 0.2997, 0.9927, 0.6575], ["C", "2a", 0.3495, 0.2362, 0.1015], ["C", "2a", 0.3486, 0.0916, 0.025], ["C", "2a", 0.3517, 0.3883, 0.5131], ["C", "2a", 0.3877, 0.204, 0.673], ["C", "2a", 0.4119, 0.378, 0.6095], ["H", "2a", 0.0327, 0.7281, 0.3994], ["H", "2a", 0.1092, 0.6845, 1], ["H", "2a", 0.1524, 0.7328, 0.5776], ["H", "2a", 0.2164, 0.3973, 0.3168], ["H", "2a", 0.253, 0.0501, 0.8777], ["H", "2a", 0.2681, 0.5573, 0.1562], ["H", "2a", 0.2994, 0.8839, 0.7188], ["H", "2a", 0.3861, 0.5439, 0.4779], ["H", "2a", 0.4171, 0.927, 0.034], ["H", "2a", 0.4458, 0.2399, 0.7455], ["H", "2a", 0.488, 0.5265, 0.6393], ["F", "2a", 0.4366, 0.1662, 0.1856]], "relaxed_in": "r²SCAN+rVV10", "starting_structure": "a measured one from the Crystallography Open Database"}, "ground_state": {"method": "r²SCAN+rVV10", "program": "our DFT code", "energy_above_hull_meV_per_atom": 279, "magnetic_order": "none"}, "notes_on_the_results": {"notes": ["The basins leave out 4% of the cell, where the density is under 0.001 electrons per bohr³.", "The remaining notes are on the crystal's structure and ground state.", "Its volume ends 6% smaller than in the measured structure from which it began. The calculation leaves out thermal and zero-point expansion.", "In our tests on crystals of molecules, so narrow a gap in r²SCAN+rVV10 was typically 25 to 40% narrower than HSE06's, which may itself be too narrow."]}, "run_times": {"this_property": ["Our DFT code, r²SCAN+rVV10 single point with Bader charges (60 atoms, 64 k-points): 31 s on 16 vCPUs (AMD EPYC)."]}}